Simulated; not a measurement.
{"defect": "B in place of Si", "place": "1.1 Å into the amorphous SiO₂ from interface 1, strained Si₀.₇₅Ge₀.₂₅(001) under SiO₂", "stack": "SiO₂ on strained Si₀.₇₅Ge₀.₂₅(001)", "series": ["an impurity on one Si site of amorphous SiO₂ (at atom Si131) in a stack of SiO₂ on strained Si₀.₇₅Ge₀.₂₅(001), by its element"], "model": "The clean cell has 208 atoms and is 10.9 × 10.9 Å in the plane. It repeats 18 Å of Si₀.₇₅Ge₀.₂₅ and 12 Å of amorphous SiO₂, with no vacuum. In the plane the Si₀.₇₅Ge₀.₂₅ has r²SCAN's lattice constant of Si (a = 5.444 Å). The alloy is ordered, but its atoms that bond to the film's anions are all Si, and so are those that bear H. Its band edges are those of a 16-atom cell of another order, which in r²SCAN lay within 0.06 eV (about 10% of the gap) of the mean of six random 64-atom ones. The film is one small, fully bonded network of about 2.2 g/cm³, which stands in for the glass. The channel's atoms with one, two and three bonds to O number 2, 5 and 2 at interface 1, and 2, 5 and 0 at interface 2. The cell has the bonds of a model of SiO₂ on Si(001). That is one of 48 networks that were annealed by switching bonds under a model of springs, with six H atoms on chosen sorts of site. The learned potential PET-MAD relaxed the lowest, and r²SCAN chose among eight for a low energy, a clean gap, a small field in the channel and a usual density. The cell was aged until 47 anneals and pushes with PET-MAD proposed nothing that r²SCAN put 0.01 eV lower. r²SCAN then relaxed its atoms and its period. A real interface has many local structures, and this is only one. The disorder of so small a cell leaves a built-in field of about 0.5 V/nm in the film, in HSE06, which shifts its levels with depth. The alloy's order has two planes of pure Si and two of half Ge in turn, which a trend with depth will follow. The three planes beside interface 2 have no Ge.", "method": "Plane-wave PAW DFT in our DFT code, with waves that fade out about a cutoff of 510 eV and end at 561, the one k-point (¼, ¼, ¼) and 0.01 eV of Gaussian smearing. The meta-GGA r²SCAN and the screened hybrid HSE06 each relaxed all the atoms, at a fixed lattice. The learned potential PET-MAD, which knows no charge, relaxed 48 starts near this site and proposed 14 forms. Rough neutral single points, and then the relaxed states' orbitals, suggested which charges could be stable with the Fermi level between about -1.6 and 2.5 eV on HSE06's scale below. No charge past ±4 was tried, nor past ±2 in a cell that differs from the clean one only by an O atom or an added H. r²SCAN relaxed the likeliest forms, and some that were built by rule, with the charge 0 or −1. In each charge that it held, it also relaxed any new form among the lowest two that another learned potential found from those forms and 32 or more distortions. That search had two rounds, whose starts and forms are counted together, repeats included. The second had more and other distortions, and handed up to twice as many forms to r²SCAN. HSE06 relaxed the lowest of them and further starts, with the charge 0 or −1. Each charge's lowest state was then solved again, in every functional, with a free spin and a search for lower electronic states. A charge counts only if it stays at the defect. Its periodic images are removed by this study's own solution of Komsa and Pasquarello's model, with a Gaussian charge and a fitted dipole between layers of calculated permittivity, lined up at the far atoms. As a check, HSE06 relaxed each state again in a cell of twice the area, without that search. A layer's band edges are calculated apart, in the same functional on a k-mesh, and lined up by the potential at its inner atoms. They are the bulk material's, and lack a thin layer's confinement, though a monolayer's are those of the lone sheet. A crystal's have r²SCAN's shift from spin–orbit coupling, which nothing else has, and a glass's lie in the tails of its bands. No energy has vibrations or temperature.", "known_errors": "Against 10 measured levels of dangling bonds at Si and SiC under SiO₂, HSE06 was 0.58 eV off on average (28% of the gap). That failed our check, as it did no better between like cases than predicting no change. On Si its +1/0 levels were on average 0.31 eV too low (28%), and its 0/−1 levels 0.13 eV too high (12%). On SiC those of a C adatom over a second-layer C, which may not be the measured centre, were 2.01 eV too high (62%). Against 46 measured levels of main-group defects in bulk crystals, placed in the middle of such stacks' channels, HSE06 gave a value for 43, and was 0.13 eV off on average (7% of the gap). That missed our marks, but beat predicting no change between like cases. Against 24 measured levels of transition metals placed likewise, HSE06 was 0.18 eV off on average (13% of the gap). That passed our check. Against 9 measured levels in insulators, which are less surely assigned, HSE06 gave a value for 7, and was 0.54 eV off on average (8% of the insulator's calculated gap), mostly too low. That missed our marks, but beat predicting no change between like cases. Against 36 measured valence offsets at insulators, HSE06 was 0.73 eV off on average (36% of their size), mostly too low. That missed our marks, but beat predicting no change between like cases. HSE06's isotropic hyperfine couplings were a median of 22% from 9 measured ones. That missed our marks, but beat predicting no change between like cases. A 4×4 k-mesh moved r²SCAN's formation energies of seven defects by up to 0.03 eV (about 1%) in a stack on Si that is 12 Å wide, and a Si vacancy's by 0.18 eV (about 5%) in one of 11 Å. The search for forms had one round unless the method says two, and it can miss a lower one, above all in a glass. After one round, a harder search put some charge over 0.1 eV lower in r²SCAN in 18 of 70 random defects, by 0.55 eV on average (19% of those formation energies) and up to 1.3. After two, a third round did so in 8 of 50 others, by 0.47 eV on average (23% of those formation energies) and up to 1.0. A state with fewer than two unpaired electrons had our DFT code's light search for lower electronic states, and its standard one lowered none of 180 such states. In 139 defects, VASP's r²SCAN levels on the same structures differed by 0.02 eV on average (0.8% of the first layer's HSE06 gap).", "notes": ["None of the other charges that were tried gave HSE06 a deep level in that range. This cell can't show a shallow level.", "The defect may have further levels in its own layer's wider gap, since a charge whose orbital lies in the bands of Si₀.₇₅Ge₀.₂₅ can't be kept on it here."], "conventions": "Edges, levels and orbitals count from each functional's own valence edge of Si₀.₇₅Ge₀.₂₅, where that layer comes nearest to the defect. A formation energy has the Fermi level there, and exchanges atoms with α-rhombohedral B and Si. A solid element has its r²SCAN structure, a dense k-mesh, and no spin unless it's Cr, Mn, Fe, Co or Ni. Atoms keep their numbers in the clean stack. The near atoms' places count from the defect's centre, with z across the layers. Each is at its periodic image nearest that, so a bond may cross the cell's edge. An IAO charge is an atom's charge in our DFT code's intrinsic atomic orbitals.", "the_site_in_the_clean_stack_in_HSE06": {"atoms": [{"atom": "Si131", "bonds_angstrom": ["O 1.610", "O 1.615", "O 1.623", "O 1.629"], "bond_angles_degrees": [106.8, 107.3, 109.0, 110.2, 111.5, 112.0], "iao_charge": 1.83}]}, "band_edges_eV": {"HSE06": {"Si₀.₇₅Ge₀.₂₅": {"valence": 0.0, "conduction": 0.91}, "amorphous SiO₂": {"valence": -3.81, "conduction": 3.66}}, "HISS": {"Si₀.₇₅Ge₀.₂₅": {"valence": 0.0, "conduction": 1.17}, "amorphous SiO₂": {"valence": -4.34, "conduction": 4.21}}, "TASK": {"Si₀.₇₅Ge₀.₂₅": {"valence": 0.0, "conduction": 0.84}, "amorphous SiO₂": {"valence": -3.63, "conduction": 4.86}}, "r²SCAN": {"Si₀.₇₅Ge₀.₂₅": {"valence": 0.0, "conduction": 0.57}, "amorphous SiO₂": {"valence": -3.21, "conduction": 3.15}}, "G₀W₀ from HSE06, in the bulk crystal, on HSE06's scale, with no like correction to the defect's levels": {"known_error": "G₀W₀'s edges aren't shown to be better than the hybrids'. It has no vertex terms or vibrations, its gap of Si is 1.41 eV, or 26% over the 1.12 measured at room temperature, and a start from r²SCAN made seven crystals' gaps 6 to 15% narrower.", "Si₀.₇₅Ge₀.₂₅": {"valence": -0.55, "conduction": 0.63}}}, "lowest held charges as the Fermi level rises through the gap of Si₀.₇₅Ge₀.₂₅": {"HSE06": ["−1"], "HISS": ["−1"], "TASK": ["−1"], "r²SCAN": ["−1"]}, "charge_states": [{"charge": "−1", "formation_energy_eV": {"HSE06": 2.5, "HISS": 2.95, "r²SCAN": 2.28}, "in_HSE06": {"net_spin_moment_mu_B": 0, "atoms": [{"atom": "B209", "bonds_angstrom": {"O204": 1.454, "O190": 1.464, "O196": 1.496, "O191": 1.498}, "bond_angles_degrees": [107.3, 108.2, 109.2, 110.4, 110.7, 111.1], "iao_charge": 0.66}], "new_bonds_angstrom": {"O190–B209": 1.46, "O191–B209": 1.5, "O196–B209": 1.5, "O204–B209": 1.45}, "largest_move_of_a_host_atom_angstrom": {"within 5 Å": 0.26, "beyond": 0.19}, "included_correction_for_periodic_images_eV": 0.09, "near_atoms_angstrom": {"B209": [0.0, 0.0, 0.0], "O204": [0.36, 0.35, 1.36], "O190": [1.24, -0.36, -0.69], "O196": [-0.62, 1.2, -0.64], "O191": [-0.94, -1.17, -0.01], "Si134": [0.28, 1.63, 2.3], "Si125": [-2.45, -1.58, 0.26], "Si99": [2.02, -1.04, -1.89], "Si104": [-1.15, 2.02, -1.91], "O179": [-1.28, 1.97, 2.65], "O201": [-2.77, -1.32, 1.85], "O192": [0.95, 3.01, 1.75], "H109": [-0.96, -3.67, -0.8], "Ge103": [-3.62, -0.48, -1.6], "Ge91": [0.5, -2.23, -3.29], "Si96": [-2.31, 0.57, -3.29], "O208": [3.27, -2.02, -1.41]}}, "change of HSE06's formation energy in a cell of twice the area, eV": 0.0}], "to_add_to_HSE06's_formation_energies_eV": {"with Si from amorphous SiO₂ that is in equilibrium with the element O": -8.58}, "charges_tried_and_not_held": {"HSE06": {"0": "a hole lay in the stack's own filled states, wholly or in part"}, "r²SCAN": {"0": "a hole lay in the stack's own filled states, wholly or in part"}}, "agreement_of_the_functionals": {"formation_energies_of_one_sign": "1 of 1"}, "run_times": ["r²SCAN relaxation in our DFT code (208 atoms): 37 s on 16 vCPUs (AMD EPYC).", "search of the defect's forms with the learned potential PET-MAD, 2 runs (208 atoms): 139 to 188 s each on 16 vCPUs (Intel Xeon).", "r²SCAN single point with a search for lower states in our DFT code (208 atoms): 97 s on 16 vCPUs (AMD EPYC).", "r²SCAN rough single points on the proposed forms in our DFT code, 2 runs (208 atoms): 56 to 70 s each on 16 vCPUs (AMD EPYC).", "r²SCAN relaxation in our DFT code, 7 runs (208 atoms): 11 to 19 s each on one H100.", "relaxations with a learned potential, and not DFT, 2 runs (208 atoms): 6 to 9 s each on one shared H100.", "r²SCAN single point with a search for lower states in our DFT code (208 atoms): 11 s on one H100.", "HSE06 relaxation in our DFT code (208 atoms): 221 s on 16 vCPUs (AMD EPYC).", "HSE06 single point with a search for lower states in our DFT code, 2 runs (208 atoms): 31 to 34 s each on one H100.", "HSE06 relaxation in our DFT code, 3 runs (208 to 416 atoms): 15 to 45 s each on one H100.", "HISS single point with a search for lower states in our DFT code (208 atoms): 46 s on one H100.", "HISS single point with a search for lower states in our DFT code (208 atoms): 58 s on one H200.", "TASK single point with a search for lower states in our DFT code (208 atoms): 11 s on one H100.", "TASK single point with a search for lower states in our DFT code (208 atoms): 91 s on 16 vCPUs (AMD EPYC).", "HSE06 relaxation in our DFT code (416 atoms): 40 s on one H200."]}